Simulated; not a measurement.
{"series": "on bare Al(111): a precursor of Si dissociates at its bond to Cl", "what_changes": "the rest of the precursor", "about": "These values are gathered from the members' own records, and the series may have further members that aren't given here. A pair of members is compared in the methods that have both. The methods disagree on it if two put it in opposite orders, each by more than any stated margin, and it's otherwise too close to tell if one is within that margin. Signs are counted likewise. A percentage is null where the mean size is within the margin. Agreement between methods doesn't show that they're right.", "quantities": [{"quantity": "the saddle's energy from the gas, in eV", "methods_and_checks": ["Plane-wave PAW DFT on slabs in the DFT code, with no zero-point terms. A learned potential proposed the structures, r²SCAN+rVV10 converged them, and any other method is a single point on those. This sort of step missed our check against measurements. Against 10 barriers from the gas to the dissociation of H₂, CH₄ and NH₃ on elemental metals, derived from experiments, r²SCAN+rVV10 was off by 0.34 eV on average (55% of their mean size), and too low in 9. Of 24 differences over 0.3 eV between those cases, r²SCAN+rVV10 had the right sign in 24, and was off by 0.26 eV (35%) on average. Most of the references are for a rigid face, where ours relaxes. That of H₂ on Ru is on the way in from the gas, where ours is a later saddle. No precursor was checked. RPBE has no dispersion term, so can put a state that dispersion binds, as it does a large adsorbed molecule, far too high. The methods' agreement is therefore also counted without it."], "members": [{"member": "SiCl₄", "r²SCAN+rVV10": 0.56, "rev-vdW-DF2": 0.32, "RPBE": 1.23}, {"member": "SiH₂Cl₂", "note": "Its own record lists a doubt. In its adsorbed state a bond of the gas is already over 20% longer.", "r²SCAN+rVV10": 0.37, "rev-vdW-DF2": 0.32, "RPBE": 0.97}], "agreement": {"margin": 0.03, "all methods but RPBE": {"on_each_member's_sign": {"agree": 2, "disagree": 0}, "on_each_pair's_order": {"agree": 0, "disagree": 0, "too_close_to_tell": 1}}, "all methods": {"on_each_member's_sign": {"agree": 2, "disagree": 0}, "on_each_pair's_order": {"agree": 0, "disagree": 0, "too_close_to_tell": 1}}, "rev-vdW-DF2 against r²SCAN+rVV10": {"on_each_member's_sign": {"agree": 2, "disagree": 0}, "on_each_pair's_order": {"agree": 0, "disagree": 0, "too_close_to_tell": 1}, "mean_difference": -0.145, "mean_absolute_difference_as_percent_of_the_mean_size": 31.2, "mean_absolute_difference_in_changes_between_members_as_percent_of_their_mean_size": 100.0}, "RPBE against r²SCAN+rVV10": {"on_each_member's_sign": {"agree": 2, "disagree": 0}, "on_each_pair's_order": {"agree": 1, "disagree": 0}, "mean_difference": 0.635, "mean_absolute_difference_as_percent_of_the_mean_size": 136.6, "mean_absolute_difference_in_changes_between_members_as_percent_of_their_mean_size": 36.8}}}, {"quantity": "the reaction energy, in eV", "methods_and_checks": ["Plane-wave PAW DFT on slabs in the DFT code, with no zero-point terms. A learned potential proposed the structures, r²SCAN+rVV10 converged them, and any other method is a single point on those. This sort of step missed our check against measurements. Against 10 barriers from the gas to the dissociation of H₂, CH₄ and NH₃ on elemental metals, derived from experiments, r²SCAN+rVV10 was off by 0.34 eV on average (55% of their mean size), and too low in 9. Of 24 differences over 0.3 eV between those cases, r²SCAN+rVV10 had the right sign in 24, and was off by 0.26 eV (35%) on average. Most of the references are for a rigid face, where ours relaxes. That of H₂ on Ru is on the way in from the gas, where ours is a later saddle. No precursor was checked. RPBE has no dispersion term, so can put a state that dispersion binds, as it does a large adsorbed molecule, far too high. The methods' agreement is therefore also counted without it."], "members": [{"member": "SiCl₄", "r²SCAN+rVV10": -1.06, "rev-vdW-DF2": -1.23, "RPBE": -0.31}, {"member": "SiH₂Cl₂", "note": "Its own record lists a doubt. In its adsorbed state a bond of the gas is already over 20% longer.", "r²SCAN+rVV10": -0.83, "rev-vdW-DF2": -0.96, "RPBE": -0.11}], "agreement": {"margin": 0.03, "all methods but RPBE": {"on_each_member's_sign": {"agree": 2, "disagree": 0}, "on_each_pair's_order": {"agree": 1, "disagree": 0}}, "all methods": {"on_each_member's_sign": {"agree": 2, "disagree": 0}, "on_each_pair's_order": {"agree": 1, "disagree": 0}}, "rev-vdW-DF2 against r²SCAN+rVV10": {"on_each_member's_sign": {"agree": 2, "disagree": 0}, "on_each_pair's_order": {"agree": 1, "disagree": 0}, "mean_difference": -0.15, "mean_absolute_difference_as_percent_of_the_mean_size": 15.9, "mean_absolute_difference_in_changes_between_members_as_percent_of_their_mean_size": 17.4}, "RPBE against r²SCAN+rVV10": {"on_each_member's_sign": {"agree": 2, "disagree": 0}, "on_each_pair's_order": {"agree": 1, "disagree": 0}, "mean_difference": 0.735, "mean_absolute_difference_as_percent_of_the_mean_size": 77.8, "mean_absolute_difference_in_changes_between_members_as_percent_of_their_mean_size": 13.0}}}]}